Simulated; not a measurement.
{"formula": "Hg2MoF5", "space_group": "C2/m", "property": "plasma frequency and Fermi velocity", "method": {"name": "r²SCAN+U (U = 2.7 eV on Mo)", "program": "The DFT code and BoltzTraP2 26.3.1", "known_error": "In our tests on 28 metals, its plasma frequencies missed the measured ones by 13% in the median and were mostly too high, most of all in the magnets Fe and FeSn, at 1.7 and 2.6 times the measured."}, "notes": ["BoltzTraP2 interpolated the bands from 9004 irreducible k-points. The sums over the Fermi surface are at 300 K, without spin–orbit coupling. The plasma frequency is Drude's, unscreened. All electrons are taken to have one mean free path λ, which isn't calculated. Correlations that make electrons heavier are left out.", "These figures depend on the U, and this method can leave a real Mott insulator metallic.", "These are the figures of the magnetic order that is given, and can change much with that order.", "The remaining notes are on the crystal's structure and ground state.", "r²SCAN+U can choose the wrong magnetic order, or give one to a crystal that really has none."], "caution": "Some of these results are doubtful; see the notes after them.", "values": {"plasma_frequency_eV": 1.36, "rms_fermi_velocity_1e5_m_per_s": 2.52, "resistivity_times_mean_free_path_1e-16_ohm_m2": 96.1, "lowest_plasma_frequency_eV": 0.31, "highest_plasma_frequency_eV": 2.05, "resistivity_times_mean_free_path_along_best_axis_1e-16_ohm_m2": 59.3, "resistivity_times_mean_free_path_along_worst_axis_1e-16_ohm_m2": null}, "structure": {"cell": {"a": 9.714, "b": 7.92, "c": 4.184, "beta": 113.41}, "sites": [["Hg", "4i", 0.098, 0, 0.8396], ["Mo", "2b", 0, 0.5, 0], ["F", "2d", 0, 0.5, 0.5], ["F", "8j", 0.1571, 0.3315, 0.1379]], "relaxed_in": "r²SCAN+U (U = 2.7 eV on Mo)", "starting_structure": "a calculated one from the Alexandria database"}, "ground_state": {"method": "r²SCAN+U", "program": "dft", "energy_above_hull_meV_per_atom": 101, "magnetic_order": "antiferromagnetic"}, "notes_on_the_results": {"notes": ["The plasma frequency is 2.05 eV at 2° from c, 1.12 at 2° from the normal to the bc plane and 0.31 along b, with a root mean square of 1.36. On their own k-mesh, these sums have 0.21 states per eV and atom at the Fermi level.", "The resistivity times λ is 59.3 × 10⁻¹⁶ Ω m² at 8° from c, 74.8 at 8° from the normal to the bc plane and 1000 along b, with a harmonic mean of 96.1. A product of over 999 isn't given as a value, since it is only rough, and the k-mesh's noise can make it far too low.", "In this method it has few carriers, whose number rests on a slight overlap of the bands, so these figures are only rough.", "The remaining notes are on the crystal's structure and ground state.", "The crystal comes out as a metal with its U, which suits insulators: a U favours moments, and an order of charges or orbitals that would open a gap can be missed."]}, "run_times": {"this_property": ["r²SCAN+U single point with band energies, 25 runs (16 atoms, 280 k-points, spin-polarised): from 66 s (bands at 136 k-points) to 4.3 min (bands at 617 k-points) on 16 vCPUs, summing to 57 min.", "BoltzTraP2, band interpolation and Boltzmann transport, 4 runs (16 atoms, 6 bands): from 3 s (136 irreducible k-points) to 42 s (3,088 irreducible k-points) on 4 vCPUs (Intel Xeon), summing to 57 s.", "BoltzTraP2, band interpolation and Boltzmann transport (16 atoms, 6 bands, 9,004 irreducible k-points): 3.1 min on 32 vCPUs (Intel Xeon).", "Together these used 17 vCPU-hours."]}}